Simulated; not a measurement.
{"formula": "Mn2(PO4)3", "space_group": "R-3", "property": "band gap", "method": {"name": "HSE06, without phonons or spin–orbit coupling", "program": "dft", "known_error": "In our tests on 44 magnetic insulators of 3d metals, HSE06 missed the measured gap, mostly an edge of absorption, by 0.7 eV on average, and was usually too wide."}, "notes": ["The least direct gap is taken within one spin.", "HSE06's band edges were sought on its k-mesh, at points where the ground state's bands lie at or near their edges, and where its own levels pointed to a narrower gap. So a place that symmetry doesn't fix is usually taken from those bands, and is only rough.", "HSE06 can hold up moments and open a false gap in a compound that is really a metal, as many with one d electron or a mixed valence are.", "Coordinates of k are in the reciprocal axes of the conventional cell.", "The remaining notes are on the crystal's structure and ground state.", "r²SCAN+U can choose the wrong magnetic order, or give one to a crystal that really has none."], "caution": "The crystal's structure or ground state is in some doubt; see the notes after the results.", "structure": {"cell": {"a": 8.086, "c": 21.431}, "sites": [["Mn", "6c", 0, 0, 0.14], ["Mn", "6c", 0, 0, 0.3531], ["P", "18f", 0.0005, 0.2853, 0.7494], ["O", "18f", 0.0033, 0.8104, 0.1889], ["O", "18f", 0.0331, 0.1989, 0.0875], ["O", "18f", 0.0833, 0.2168, 0.6972], ["O", "18f", 0.092, 0.2218, 0.403]], "relaxed_in": "r²SCAN+U (U = 1.7 eV on Mn)", "starting_structure": "a calculated one from the Materials Project"}, "values": {"band_gap_eV": 0.27, "gap_type": "indirect, but nearly direct", "valence_top_at": "near k = (0.17, 0.04, 1.31)", "conduction_bottom_at": "near k = (0.27, −0.18, 0.8)", "least_direct_gap_eV": 0.28, "least_direct_gap_at": "near k = (0.17, 0.04, 1.31)", "sizes_of_the_largest_moments_within_atomic_spheres_μB": {"Mn": 2.64, "O": 0.18}}, "ground_state": {"method": "r²SCAN+U", "program": "dft", "energy_above_hull_meV_per_atom": 82, "band_gap_eV": 0.0, "magnetic_order": "ferrimagnetic", "kind_of_order_is_decided_in_this_method": false}, "notes_on_the_results": {"notes": ["At their nearest, the two edges' k-points lie 0.27 Å⁻¹ apart.", "Both edges belong to the minority spin.", "The remaining notes are on the crystal's structure and ground state.", "The magnetic order is undecided, since the lowest states are too close to rank with confidence.", "The ground state's Fermi level lies about 0.1 eV below a gap of about 1.9 eV, with 2 holes between them for every 34 atoms.", "The crystal comes out as a metal with its U, which suits insulators: a U favours moments, and an order of charges or orbitals that would open a gap can be missed."]}, "run_times": {"this_property": ["HSE06 single point with band energies, 4 runs (34 atoms, 48 k-points, spin-polarised): from 3.8 min to 7.1 min (both of those: bands at 14 k-points) on 32 vCPUs (AMD EPYC), summing to 22 min.", "PBEsol+U single point, 6 runs (34 atoms, 8 k-points, spin-polarised): 20 to 26 s each on 4 vCPUs (AMD EPYC), summing to 2.3 min.", "PBEsol+U search for the lowest filling of the orbitals (34 atoms, 8 k-points, spin-polarised, light settings): 34 s on 4 vCPUs (AMD EPYC).", "Together these used 12 vCPU-hours."]}}